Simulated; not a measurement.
{"formula": "Na2CdGe2Se6", "space_group": "Cc", "property": "an insulator's quasiparticle gap, as photoemission measures it", "method": {"name": "G₀W₀, starting from the crystal as relaxed in r²SCAN+rVV10", "program": "dft", "settings": {"start": "r²SCAN"}, "as_run": ["G₀W₀ from r²SCAN, by the DFT code, on the structure that r²SCAN+rVV10 relaxed in the DFT code, with the screening's full dependence on frequency and without spin–orbit coupling or phonons."], "by_quantity": ["band gap, least direct gap: G₀W₀ from r²SCAN"], "in_general": "One step of many-body perturbation theory corrects a starting functional's band edges for screened exchange and correlation. Excitons, phonons and spin–orbit coupling, which usually lower absorption edges, are left out. Started from r²SCAN it averaged 0.1 eV above 24 simple solids' measured gaps, and started from HSE06 0.3, scattering by 0.2. From r²SCAN, shallow filled d levels left gaps too narrow, by 1.4 eV in CuCl and 0.5 in ZnO, probably partly because our basis is incomplete. The DFT code calculates the quasiparticle levels. Our own scripts extrapolate them in plane waves and k-points, interpolate the corrections onto the crystal's denser bands, and for heavy atoms may estimate spin–orbit coupling from its effect in r²SCAN."}, "notes": ["G₀W₀ from r²SCAN, by the DFT code, on the structure that r²SCAN+rVV10 relaxed in the DFT code, with the screening's full dependence on frequency and without spin–orbit coupling or phonons."], "values": {"band_gap_by_G₀W₀_from_r²SCAN_in_eV": 3.0, "least_direct_gap_by_G₀W₀_from_r²SCAN_in_eV": 3.0, "excess_of_the_least_direct_gap_over_the_band_gap_by_G₀W₀_from_r²SCAN_in_eV": 0}, "structure": {"cell": {"a": 7.542, "b": 13.22, "c": 12.11, "beta": 98.49}, "sites": [["Na", "4a", 0, 0.0042, 0], ["Na", "4a", 0.1095, 0.3009, 0.633], ["Cd", "4a", 0.1692, 0.2515, 0.2906], ["Ge", "4a", 0.0483, 0.3599, 0.0106], ["Ge", "4a", 0.3589, 0.0228, 0.7623], ["Se", "4a", 0.0892, 0.0581, 0.2732], ["Se", "4a", 0.1279, 0.4333, 0.8438], ["Se", "4a", 0.3158, 0.3449, 0.1322], ["Se", "4a", 0.3433, 0.1884, 0.8182], ["Se", "4a", 0.3755, 0.2865, 0.4835], ["Se", "4a", 0.3898, 0.0034, 0.0697]], "relaxed_in": "r²SCAN+rVV10", "starting_structure": "a measured one from the Crystallography Open Database"}, "notes_on_the_results": {"notes": ["Band gap by G₀W₀: 3.00 eV, direct, at Γ.", "In r²SCAN without rVV10, G₀W₀'s two edge states lie 1.94 eV apart. With bare exact exchange in place of r²SCAN's exchange and correlation they would lie 8.0 eV apart, so screening takes back 5.0 eV. The quasiparticles' weights Z are 0.77 at the top and 0.79 at the bottom.", "Convergence: 12 k-points, with the screening and the empty bands cut off at 100 eV, give an unconverged 2.95 eV. Extrapolating the mesh, from 3 and 12 points, changes that by +0.02 eV. Extrapolating the basis, by runs with harder PAW files and cutoffs of up to 260 eV on a coarser mesh, and by a remainder that is fitted to higher cutoffs in small cells, changes it by +0.02 eV. The numerical error is about ±0.06 eV, mostly from the basis.", "Spin–orbit coupling narrows r²SCAN's gap by 0.06 eV. Its effect varies with k, and applied point by point it would leave G₀W₀ with about 2.96 eV."], "on_the_method": {"caveats": ["The numerical error is about ±0.06 eV, mostly from the basis."], "uncertainty_of_the_calculation": {"band gap": "0.06 eV"}}}, "run_times": {"this_calculation": ["G₀W₀@r²SCAN quasiparticle energies with their ground state, 3 runs (22 atoms): from 23 s (1 k-point, 1,518 bands, 100 eV screening cutoff) to 88 s (3 k-points, 1,518 bands, 100 eV screening cutoff) on 4 vCPUs (AMD EPYC), summing to 2.9 min.", "G₀W₀@r²SCAN quasiparticle energies with their ground state, 2 runs (22 atoms): 50 s (12 k-points, 1,518 bands, 100 eV screening cutoff) and 77 s (1 k-point, 5,846 bands, 260 eV screening cutoff) on 60 vCPUs (AMD EPYC).", "G₀W₀@r²SCAN quasiparticle energies with their ground state (22 atoms, 1 k-point, 3,036 bands, 165 eV screening cutoff): 49 s on 16 vCPUs (Intel Xeon).", "r²SCAN+rVV10 single point with band energies (22 atoms, 18 k-points, bands at 4 k-points): 11 s on 16 vCPUs (AMD EPYC).", "r²SCAN+rVV10 single point with band energies (22 atoms, 18 k-points, bands at 2 k-points): 21 s on 4 vCPUs (AMD EPYC).", "r²SCAN single point (22 atoms, 18 k-points): 24 s on 4 vCPUs (AMD EPYC).", "r²SCAN single point (22 atoms, 75 k-points): 55 s on 16 vCPUs (Intel Xeon).", "r²SCAN single point with band energies (22 atoms, 18 k-points, bands at 45 k-points): 25 s on 16 vCPUs (Intel Xeon).", "r²SCAN single point with band energies, 2 runs (22 atoms, 18 k-points): 21 s (bands at 2 k-points) and 29 s (bands at 5 k-points) on 4 vCPUs (AMD EPYC).", "r²SCAN+SOC single point with band energies (22 atoms, 18 k-points, with a search for the band edges over many further k-points): 52 s on 16 vCPUs (Intel Xeon).", "Together these used 3.3 vCPU-hours."]}}